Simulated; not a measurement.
{"capacitor": "A film of polar (Pca2₁) Hf₀.₅Zr₀.₅O₂ (111), 6 cation planes thick, at the polar bulk's lattice, between Ru(0001) electrodes, with 1/2 O removed and 1/2 F added for each outermost cation at the top face", "model": "It's a periodic stack at 0 K, which starts as one domain with abrupt, coherent interfaces, though the search may move their outermost anions. One slab of the electrode joins the film's top to the next image's bottom, which shorts the capacitor. The cell's area is 45.3 Å², each plane has 4 of the film's cations, and the electrodes are strained onto it. The alloy is one ordered arrangement, with the same composition in every layer, so its gap can differ from a random alloy's. Unless a change is named, the film starts stoichiometric, with each face ending in a whole plane of O, one for each outermost cation. Its polar axis is at about 55° to its normal. Polarisation is counted from the cubic fluorite's, with every O kept between its two planes of cations.", "method": "Plane-wave PAW DFT in VASP 6.6.1 at 520 eV, with 4 irreducible k-points, Gaussian smearing of 0.15 eV and no spin. For each face the learned potential PET-MAD proposed structures, from a basin-hopping search of the registry and the outermost atoms' places, at one orientation of the electrode. Where it found several low ones, they were ranked by three DFT steps each, in a film of 4 cation planes whose middle was held as in the bulk. The whole stack's atoms and its third cell vector were then relaxed in r²SCAN+rVV10, with PET-MAD proposing the steps. Every other method is a single point on that structure. A barrier is the distance from the Fermi level to the film's band edge, extrapolated to its outermost cations along the straight line of the electrostatic potential at its middle's atoms, whose slope is the field. In a polar (001) fluorite that line is fitted with a tail from each face, which falls to 31% a plane, so its field is the one that the middle would have without the faces' distortions. r²SCAN+rVV10's edges are those of a crystal that repeats the film's middle, on a Γ-centred mesh and without spin–orbit coupling. Each other method's edges are those, moved by its difference from r²SCAN+rVV10 in the bulk. r²SCAN+rVV10, PBEsol, LDA and RPBE, whose gaps are too small, are each self-consistent in the whole stack, as is TASK, whose gap is wider. The values with HSE06's edges keep r²SCAN+rVV10's potential and Fermi level in the stack. The polarisation is the Berry phase of the crystal that repeats the middle, and the displacement field adds the electrons' response to the film's field, by PBEsol's optical permittivity. A layer's offset is null where it lacks a fifth or more of the bulk's anions. A contact is a pair within 1.2 times the sum of its covalent radii, and isn't a bond where anions lie between two metals.", "known_errors": "These ideal interfaces miss our marks against measured ones, which are rough, oxidised and full of defects. Our 52 barriers with HSE06's edges are a mean of 0.6 eV (28%) off, counting three that we couldn't calculate as wholly wrong, and their changes between electrodes 0.47 eV (94%), with 71% of signs right. In GaN the Fermi level always came out too near the valence band, by up to 1.2 eV. In our own tests, HSE06 in the whole stack differed from its edges alone by a mean of 0.15 eV, and by up to 0.7 (25%). An electrode twice as thick moved two stacks' barriers by up to 0.07 eV (3%), and Quantum ESPRESSO matched VASP's PBEsol barriers to a mean of 0.01 eV (under 1%). The barriers' changes on switching also miss our mark. Eight are a mean of 0.7 eV (130%) from measured ones, which is worse than guessing no change. SrRuO₃'s screening length on BaTiO₃ is 2.1 and 3.4 times two measured ones. An electrode twice as thick moved two stacks' changes by 0.05 eV (14 and 10%). The four built-in voltages that we checked against measurements were a mean of 1.3 V (about 190%) off, and two had the wrong sign. These energies have no measured values to be checked against. Faces of nearly the same energy can have very different barriers, and the search can miss a lower one. Between HfO₂, Hf₀.₅Zr₀.₅O₂ and ZrO₂ on one electrode, beyond the usual shift between those films, 30% of the barriers differed by over 0.25 eV (14% of their mean), and the worst by 2.5 eV, which can reverse the change on switching. So such a difference may come from the face that was found, and not from the film or electrode.", "numerical_checks": {"polarised_upwards": "The relaxation took 4 DFT points, and left a largest force of 0.019 eV/Å. A single point with spin ended with no moment over 0.05 µB. A finer k-mesh moves PBEsol's barriers by up to 0.006 eV (0.1% of its gap), and the voltage across the film from 0.091 to 0.086 V (by 6%).", "polarised_downwards": "The relaxation took 5 DFT points, and left a largest force of 0.016 eV/Å. A single point with spin ended with no moment over 0.05 µB. A finer k-mesh moves PBEsol's barriers by up to 0.006 eV (0.2% of its gap), and the voltage across the film from -0.412 to -0.408 V (by 1%)."}, "the_film's_bulk": {"lattice": "stress-free", "atoms_in_its_cell": 12, "that_cell's_r²SCAN+rVV10_edges_A": [5.245, 5.035, 5.057], "angles_deg": [90.0, 90.0, 90.0], "gaps_eV": {"r²SCAN+rVV10": 4.59, "PBEsol": 4.03, "LDA": 3.97, "RPBE": 4.14, "TASK": 5.33, "HSE06": 5.75}, "the_polar_phase's_r²SCAN+rVV10_polarisation_across_the_film_uC_per_cm2": 31.9, "its_PBEsol_optical_permittivity": 5.31}, "the_electrodes": {"crystal": "hcp Ru", "face": "Ru(0001)", "r²SCAN+rVV10_bulk_a_b_c_A": [2.699, 2.699, 4.255], "principal_strains_to_fit_the_film_percent": [2.6, -0.1], "atomic_planes": 6, "atoms_in_its_first_plane": {"Ru": 7}}, "on_switching": {"about": "Each polarity has its own lowest interfaces, so these include any change in their bonding or registry, which a real electrode may not follow. The effective screening length is ε₀ times the barrier's change over the displacement field's, and is negative where that bonding outweighs the imperfect screening.", "the_bottom_electrode": {"electron_barrier_with_the_polarisation_pointing_away_less_towards_it_eV": {"r²SCAN+rVV10": -0.27, "PBEsol": -0.24, "LDA": -0.24, "RPBE": -0.24, "TASK": -0.28, "the_methods_agree_in_sign": "yes", "PBEsol_on_a_finer_k-mesh": -0.23}, "r²SCAN+rVV10_effective_screening_length_A": -0.033}, "the_top_electrode": {"electron_barrier_with_the_polarisation_pointing_away_less_towards_it_eV": {"r²SCAN+rVV10": -0.29, "PBEsol": -0.26, "LDA": -0.26, "RPBE": -0.27, "TASK": -0.32, "the_methods_agree_in_sign": "yes", "PBEsol_on_a_finer_k-mesh": -0.26}, "r²SCAN+rVV10_effective_screening_length_A": -0.036}, "built-in_voltage_as_the_top's_electron_barrier_less_the_bottom's_interpolated_to_no_displacement_field_V": {"r²SCAN+rVV10": -0.15, "PBEsol": -0.15, "LDA": -0.15, "RPBE": -0.15, "TASK": -0.17, "the_methods_agree_in_sign": "yes"}, "mean_of_the_two_electron_barriers_upwards_less_downwards_eV": {"r²SCAN+rVV10": 0.01, "PBEsol": 0.01, "LDA": 0.01, "RPBE": 0.02, "TASK": 0.02, "the_methods_agree_in_sign": "too close to tell"}, "energy_polarised_upwards_less_downwards_J_per_m2": {"r²SCAN+rVV10": -0.08, "PBEsol": -0.12, "LDA": -0.13, "RPBE": -0.06, "the_methods_agree_in_sign": "yes", "PBEsol_on_a_finer_k-mesh": -0.11}, "r²SCAN+rVV10_voltage_on_the_top_electrode_that_would_make_both_equally_stable_to_first_order_V": 0.12}, "what_the_change_does": {"about": "These are against the same capacitor with no change. The changed face was searched afresh, so they include any change in its reconstruction or registry, which can outweigh a small change's own effect. The O goes to O₂ and the F comes from F₂ at 0 K, with no zero-point energy or correction of the molecule's binding.", "without_the_change": "It stays polar, with 109% of the bulk's polarisation across its middle.", "polarised_upwards": {"outcome": "It stays polar, with 104% of the bulk's polarisation across its middle.", "shift_of_the_top's_electron_barrier_eV": {"r²SCAN+rVV10": -0.13, "PBEsol": -0.13, "LDA": -0.13, "RPBE": -0.13, "TASK": -0.14, "the_methods_agree_in_sign": "yes"}, "energy_of_the_change_eV_for_each_atom_replaced": {"r²SCAN+rVV10": -0.24, "PBEsol": -0.11, "LDA": -0.1, "RPBE": -0.09, "the_methods_agree_in_sign": "yes", "PBEsol_on_a_finer_k-mesh": -0.11}}, "polarised_downwards": {"outcome": "It stays polar, with 114% of the bulk's polarisation across its middle.", "shift_of_the_top's_electron_barrier_eV": {"r²SCAN+rVV10": -0.22, "PBEsol": -0.21, "LDA": -0.21, "RPBE": -0.21, "TASK": -0.24, "the_methods_agree_in_sign": "yes"}, "energy_of_the_change_eV_for_each_atom_replaced": {"r²SCAN+rVV10": -0.12, "PBEsol": 0.06, "LDA": 0.09, "RPBE": 0.0, "the_methods_agree_in_sign": "no", "PBEsol_on_a_finer_k-mesh": 0.05}}}, "polarised_upwards": {"outcome": "It stays polar, with 104% of the bulk's polarisation across its middle.", "between_the_outermost_cation_planes_A": 14.78, "barriers_at_the_bottom_and_top_eV": {"HSE06's edges on r²SCAN+rVV10's line-up": {"for_electrons": [2.21, 2.31], "for_holes": [3.51, 3.41]}, "r²SCAN+rVV10": {"for_electrons": [1.78, 1.89], "for_holes": [2.78, 2.67]}, "PBEsol": {"for_electrons": [1.52, 1.61], "for_holes": [2.47, 2.38]}, "LDA": {"for_electrons": [1.46, 1.55], "for_holes": [2.48, 2.39]}, "RPBE": {"for_electrons": [1.59, 1.68], "for_holes": [2.52, 2.42]}, "TASK": {"for_electrons": [2.14, 2.26], "for_holes": [3.15, 3.03]}, "PBEsol_on_a_finer_k-mesh": {"for_electrons": [1.52, 1.6], "for_holes": [2.47, 2.39]}}, "upward_field_in_the_film_MV_per_cm": {"r²SCAN+rVV10": 0.7, "PBEsol": 0.6, "LDA": 0.6, "RPBE": 0.7, "TASK": 0.8}, "r²SCAN+rVV10_in_the_middle": {"upward_polarisation_of_its_structure_at_no_field_uC_per_cm2": 33.3, "upward_displacement_field_uC_per_cm2": 33.6, "strain_across_the_film_percent": 0.0}, "r²SCAN+rVV10_cation_planes_from_the_bottom": {"height_A": [0.0, 2.96, 5.91, 8.86, 11.81, 14.78], "cations'_offset_above_their_layer's_anions_A": [0.15, 0.18, 0.17, 0.17, 0.17, null], "that_offset_in_the_bulk_A": [0.17, 0.17, 0.17, 0.17, 0.17, 0.17], "states_at_the_Fermi_level_per_eV_and_cation": [0.099, 0.0058, 0.00029, 0.00032, 0.0076, 0.18], "cations'_mean_Bader_charge_e": [2.57, 2.67, 2.67, 2.67, 2.67, 2.45]}, "r²SCAN+rVV10_interfaces": {"bottom": {"outermost_cations_to_the_electrode's_first_plane_A": 2.88, "that_plane's_buckling_A": 0.15, "outermost_non-metals'_heights_beyond_those_cations_A": {"O": [0.72, 0.78, 0.83, 0.97]}, "contacts_from_the_film_to_the_electrode": [{"pair": "O–Ru", "per_nm2": 11.0, "shortest_and_mean_A": [1.98, 2.18]}, {"pair": "Zr–Ru", "per_nm2": 17.7, "shortest_and_mean_A": [2.95, 3.43]}, {"pair": "Hf–Ru", "per_nm2": 15.5, "shortest_and_mean_A": [2.99, 3.42]}], "Bader_charge_of_the_electrode's_nearer_half_e_per_nm2": 1.32, "outermost_non-metals'_mean_Bader_charges_e": {"O": -1.24}, "search": "Of 192 structures relaxed on PET-MAD, no other was distinct and low enough to try in DFT."}, "top": {"outermost_cations_to_the_electrode's_first_plane_A": 2.71, "that_plane's_buckling_A": 0.12, "outermost_non-metals'_heights_beyond_those_cations_A": {"F": [-0.65, 0.23], "O": [0.59, 0.73]}, "contacts_from_the_film_to_the_electrode": [{"pair": "O–Ru", "per_nm2": 4.4, "shortest_and_mean_A": [2.03, 2.07]}, {"pair": "Hf–Ru", "per_nm2": 15.5, "shortest_and_mean_A": [2.86, 3.28]}, {"pair": "Zr–Ru", "per_nm2": 17.7, "shortest_and_mean_A": [2.92, 3.33]}], "Bader_charge_of_the_electrode's_nearer_half_e_per_nm2": -2.31, "outermost_non-metals'_mean_Bader_charges_e": {"F": -0.82, "O": -1.25}, "search": "PET-MAD relaxed 192 structures, and DFT tried 4. In J/m² over the chosen one they had 0.04, 0.00, 0.15, 0.22 in r²SCAN+rVV10, roughly, and -0.01, 0.00, 0.06, 0.16 on PET-MAD."}}, "r²SCAN+rVV10_structure": {"formula": "O46Hf12Zr12F2Ru42", "cell_A": [[-3.486, 6.227, 0.0], [-7.27, 0.0, 0.0], [1.315, -0.869, 30.799]], "only_these_atoms_are_printed": "those from 0.7 Å inside the outermost cations' planes to 3.7 Å outside", "atoms_x_y_z_A": "Ru -7.84 4.70 -2.94; Ru -5.80 2.95 -2.94; Ru -3.79 1.15 -2.91; Ru -6.31 0.37 -2.89; Ru -1.17 2.00 -2.87; Ru -3.26 3.83 -2.83; Ru -5.32 5.58 -2.79; O -7.81 4.45 -0.97; O -1.08 1.63 -0.83; O -5.65 1.07 -0.78; O -3.29 4.19 -0.72; O -5.46 5.34 -0.43; Hf -3.53 6.19 -0.10; Zr -5.20 3.18 -0.07; Zr -7.34 6.21 -0.03; Hf -8.95 3.23 0.20; O -3.52 2.01 0.53; F -8.60 3.69 14.13; O -4.98 5.52 14.17; Hf -6.68 4.39 14.69; Zr -3.29 4.26 14.72; Hf -4.82 1.46 14.83; Zr -1.07 1.30 14.88; F -6.43 0.05 15.01; O -2.88 2.04 15.37; O -5.02 3.48 15.51; Ru -7.10 5.35 17.42; Ru -7.62 2.68 17.45; Ru -2.93 1.79 17.46; Ru -9.61 4.48 17.50; Ru -0.92 0.03 17.51; Ru -5.58 0.89 17.52; Ru -5.02 3.59 17.54"}}, "polarised_downwards": {"outcome": "It stays polar, with 114% of the bulk's polarisation across its middle.", "between_the_outermost_cation_planes_A": 14.74, "barriers_at_the_bottom_and_top_eV": {"HSE06's edges on r²SCAN+rVV10's line-up": {"for_electrons": [2.47, 2.02], "for_holes": [3.26, 3.71]}, "r²SCAN+rVV10": {"for_electrons": [2.05, 1.6], "for_holes": [2.53, 2.97]}, "PBEsol": {"for_electrons": [1.76, 1.35], "for_holes": [2.25, 2.66]}, "LDA": {"for_electrons": [1.7, 1.29], "for_holes": [2.25, 2.66]}, "RPBE": {"for_electrons": [1.83, 1.41], "for_holes": [2.29, 2.71]}, "TASK": {"for_electrons": [2.43, 1.94], "for_holes": [2.88, 3.37]}, "PBEsol_on_a_finer_k-mesh": {"for_electrons": [1.75, 1.35], "for_holes": [2.25, 2.66]}}, "upward_field_in_the_film_MV_per_cm": {"r²SCAN+rVV10": -3.0, "PBEsol": -2.8, "LDA": -2.8, "RPBE": -2.8, "TASK": -3.3}, "r²SCAN+rVV10_in_the_middle": {"upward_polarisation_of_its_structure_at_no_field_uC_per_cm2": -36.3, "upward_displacement_field_uC_per_cm2": -37.7, "strain_across_the_film_percent": -0.1}, "r²SCAN+rVV10_cation_planes_from_the_bottom": {"height_A": [0.0, 2.93, 5.88, 8.82, 11.77, 14.74], "cations'_offset_above_their_layer's_anions_A": [-0.24, -0.19, -0.19, -0.19, -0.19, null], "that_offset_in_the_bulk_A": [-0.17, -0.17, -0.17, -0.17, -0.17, -0.17], "states_at_the_Fermi_level_per_eV_and_cation": [0.14, 0.0072, 0.00038, 0.00031, 0.0055, 0.11], "nearest_phase_of_each_layer": ["polar downwards, but distorted", "polar downwards", "polar downwards", "polar downwards", "polar downwards", null], "cations'_mean_Bader_charge_e": [2.51, 2.67, 2.67, 2.67, 2.67, 2.55]}, "r²SCAN+rVV10_interfaces": {"bottom": {"outermost_cations_to_the_electrode's_first_plane_A": 2.79, "that_plane's_buckling_A": 0.16, "outermost_non-metals'_heights_beyond_those_cations_A": {"O": [-0.35, 0.65, 0.73, 0.79]}, "contacts_from_the_film_to_the_electrode": [{"pair": "O–Ru", "per_nm2": 6.6, "shortest_and_mean_A": [2.04, 2.09]}, {"pair": "Zr–Ru", "per_nm2": 17.7, "shortest_and_mean_A": [2.94, 3.39]}, {"pair": "Hf–Ru", "per_nm2": 13.3, "shortest_and_mean_A": [2.97, 3.28]}], "Bader_charge_of_the_electrode's_nearer_half_e_per_nm2": -0.81, "outermost_non-metals'_mean_Bader_charges_e": {"O": -1.27}, "search": "PET-MAD relaxed 192 structures, and DFT tried 4. In J/m² over the chosen one they had 0.00, 0.05, 0.06, 0.30 in r²SCAN+rVV10, roughly, and 0.00, 0.02, 0.09, 0.31 on PET-MAD."}, "top": {"outermost_cations_to_the_electrode's_first_plane_A": 2.93, "that_plane's_buckling_A": 0.17, "outermost_non-metals'_heights_beyond_those_cations_A": {"F": [0.15, 0.97], "O": [0.7, 0.8]}, "contacts_from_the_film_to_the_electrode": [{"pair": "F–Ru", "per_nm2": 2.2, "shortest_and_mean_A": [2.09, 2.09]}, {"pair": "O–Ru", "per_nm2": 6.6, "shortest_and_mean_A": [2.1, 2.28]}, {"pair": "Hf–Ru", "per_nm2": 15.5, "shortest_and_mean_A": [2.91, 3.44]}, {"pair": "Zr–Ru", "per_nm2": 13.3, "shortest_and_mean_A": [2.92, 3.35]}], "Bader_charge_of_the_electrode's_nearer_half_e_per_nm2": -0.35, "outermost_non-metals'_mean_Bader_charges_e": {"F": -0.8, "O": -1.26}, "search": "PET-MAD relaxed 192 structures, and DFT tried 4. In J/m² over the chosen one they had 0.00, 0.02, 0.02, 0.12 in r²SCAN+rVV10, roughly, and 0.00, 0.03, 0.04, 0.08 on PET-MAD."}}, "r²SCAN+rVV10_structure": {"formula": "O46Hf12Zr12F2Ru42", "cell_A": [[-3.486, 6.227, 0.0], [-7.27, 0.0, 0.0], [1.169, -1.019, 30.882]], "only_these_atoms_are_printed": "those from 0.7 Å inside the outermost cations' planes to 3.7 Å outside", "atoms_x_y_z_A": "Ru -8.21 2.13 -2.86; Ru -6.12 0.35 -2.83; Ru -5.54 2.97 -2.81; Ru -2.92 3.86 -2.80; Ru -3.47 1.26 -2.78; Ru -7.65 4.80 -2.76; Ru -4.86 5.78 -2.70; O -5.73 2.81 -0.79; O -7.81 4.48 -0.73; O -4.25 6.08 -0.65; Hf -5.88 4.83 -0.08; Zr -9.71 4.90 -0.06; Zr -7.54 1.94 0.00; Hf -4.04 1.93 0.14; O -2.15 2.66 0.35; O -5.75 0.70 0.56; O -7.28 4.25 14.15; Hf -1.77 3.05 14.46; Zr -5.58 2.96 14.68; Zr -6.95 6.17 14.85; F -5.01 4.96 14.89; Hf -7.18 0.09 14.95; O -5.25 0.92 15.09; O -7.45 2.11 15.44; O -9.63 4.63 15.54; F -3.06 1.96 15.70; Ru -7.43 2.60 17.59; Ru -5.39 0.86 17.61; Ru -9.53 4.45 17.63; Ru -6.84 5.31 17.64; Ru -4.91 3.53 17.69; Ru -4.32 6.15 17.71; Ru -2.83 1.72 17.77"}}, "run_times": ["r²SCAN+rVV10 relaxation of the film's bulk crystal in VASP (12 atoms): 830 s on 32 vCPUs (AMD EPYC).", "r²SCAN+rVV10, PBEsol, LDA, RPBE, TASK band edges of the film's bulk crystal in VASP (12 atoms): 117 s on 32 vCPUs (AMD EPYC).", "HSE06 band edges of the film's bulk crystal in VASP (12 atoms): 3,415 s on 32 vCPUs (AMD EPYC).", "r²SCAN+rVV10 Berry phases and PBEsol optical permittivity of the film's bulk crystal in VASP (12 atoms): 938 s on 32 vCPUs (AMD EPYC).", "r²SCAN+rVV10 relaxation of an electrode's bulk crystal in VASP (2 atoms): 217 s on 16 vCPUs (AMD EPYC).", "r²SCAN+rVV10 relaxation and single points of a molecule in VASP, 2 runs (2 atoms): 257 to 313 s each on 16 vCPUs (AMD EPYC).", "search for an interface's structure with the learned potential PET-MAD, 4 runs (78 atoms): 348 to 565 s each on 32 vCPUs (AMD EPYC).", "first relaxation of a capacitor with the learned potential PET-MAD, 15 runs (90 to 114 atoms): 14 to 27 s each on 8 vCPUs (AMD EPYC, Intel Xeon).", "r²SCAN+rVV10 relaxation of a capacitor in VASP, with steps from PET-MAD, 15 runs (90 to 114 atoms): 1,007 to 3,026 s each on 32 vCPUs (AMD EPYC, Intel Xeon).", "r²SCAN+rVV10 single point of a capacitor in VASP, with Bader charges by critic2, 3 runs (114 atoms): 701 to 1,412 s each on 32 vCPUs (AMD EPYC, Intel Xeon).", "PBEsol, LDA, RPBE single points of a capacitor in VASP, 3 runs (114 atoms): 815 to 1,312 s each on 32 vCPUs (AMD EPYC).", "PBEsol single point of a capacitor in VASP, 3 runs (114 atoms): 1,089 to 1,480 s each on 32 vCPUs (AMD EPYC).", "r²SCAN+rVV10 single point of a capacitor with spin in VASP, 3 runs (114 atoms): 1,820 to 3,073 s each on 32 vCPUs (AMD EPYC, Intel Xeon).", "TASK single point of a capacitor in VASP, 3 runs (114 atoms): 727 to 1,072 s each on 32 vCPUs (AMD EPYC, Intel Xeon).", "r²SCAN+rVV10 band edges and Berry phase of a crystal that repeats the film's middle in VASP, 3 runs (12 atoms): 60 to 102 s each on 32 vCPUs (AMD EPYC, Intel Xeon)."]}